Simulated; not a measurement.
{"formula": "MnSiO3", "space_group": "P-1", "property": "electronic permittivity and Born charges", "method": {"name": "HSE06 perturbation theory, with the ions held, on the structure from r²SCAN+U (U = 1.7 eV on Mn), in its magnetic order and averaged over that order's domains", "program": "dft", "known_error": "In our tests of HSE06 on 15 magnetic insulators, beside four in which it gave no value or didn't finish, the electronic permittivity was typically 6% from the measured one, and no crystal's mean error was much over 10%, except in two compounds of Eu, whose values were 20 and 51% too high."}, "notes": ["The indices and the reflectance, at normal incidence, hold well below the gap and above the vibrations, and the polarisability is by Clausius and Mossotti's relation. A single permittivity is a mean over directions, and the single index and the reflectance follow from the mean electronic permittivity. The principal indices are listed lowest first, and the birefringence is their spread.", "Tensors have x along a and y in the plane of a and b, and a Born tensor is that of the atom at its site's listed position, with a row for each direction of the field. An element's sites are numbered in the structure's order.", "The structure's stability wasn't tested in HSE06.", "The remaining notes are on the crystal's structure and ground state.", "In our tests on oxides of divalent Mn or Ni, the gap in r²SCAN with a U was mostly too narrow, by up to 1.8 eV.", "r²SCAN+U can choose the wrong magnetic order, or give one to a crystal that really has none."], "caution": "The crystal's structure or ground state is in some doubt; see the notes after the results.", "values": {"electronic_permittivity": 2.99, "refractive_index": 1.73, "principal_refractive_indices": [1.725, 1.727, 1.739], "birefringence": 0.014, "reflectance_below_the_gap": 0.072, "electronic_polarisability_Å3_per_formula_unit": 5.55, "electronic_permittivity_tensor": [[2.98, 0.01, 0.01], [0.01, 2.99, 0.02], [0.01, 0.02, 3.01]], "born_charges_e": [{"site": "Mn1", "mean": 2.41, "tensor": [[2.47, -0.09, 0.11], [-0.09, 2.3, 0.11], [0.14, 0.08, 2.46]]}, {"site": "Mn2", "mean": 2.42, "tensor": [[2.35, -0.14, -0.04], [-0.14, 2.32, 0.02], [-0.04, 0.06, 2.58]]}, {"site": "Mn3", "mean": 2.36, "tensor": [[2.29, 0.02, 0.19], [0.05, 2.23, -0.03], [0.18, -0.01, 2.54]]}, {"site": "Mn4", "mean": 2.31, "tensor": [[2.29, -0.07, -0.16], [-0.07, 2.14, 0.07], [-0.15, -0.01, 2.5]]}, {"site": "Mn5", "mean": 2.38, "tensor": [[2.31, -0.02, 0.02], [-0.04, 2.6, 0.13], [0.02, 0.19, 2.23]]}, {"site": "Si1", "mean": 3.25, "tensor": [[3.07, 0.15, -0.23], [-0.04, 3.52, 0.11], [0.02, -0.06, 3.14]]}, {"site": "Si2", "mean": 3.24, "tensor": [[3.22, 0.04, 0.12], [-0.12, 3.29, -0.14], [0.09, -0.1, 3.23]]}, {"site": "Si3", "mean": 3.29, "tensor": [[3.2, 0, -0.2], [-0.08, 3.58, -0.06], [-0.04, 0.04, 3.1]]}, {"site": "Si4", "mean": 3.29, "tensor": [[3.37, 0.11, 0.23], [0.3, 3.11, 0.1], [-0.05, 0.25, 3.39]]}, {"site": "Si5", "mean": 3.23, "tensor": [[3.44, 0.17, 0.01], [0.42, 3.11, 0.08], [-0.14, -0.07, 3.15]]}, {"site": "O1", "mean": -1.91, "tensor": [[-2.11, -0.41, 0.16], [-0.34, -1.92, 0.04], [0.11, 0.02, -1.72]]}, {"site": "O2", "mean": -1.92, "tensor": [[-2.06, -0.24, 0.24], [-0.21, -1.93, 0.07], [0.23, 0.1, -1.76]]}, {"site": "O3", "mean": -1.84, "tensor": [[-1.21, 0.08, -0.04], [0.08, -2.41, 0.22], [-0.08, 0.26, -1.92]]}, {"site": "O4", "mean": -1.91, "tensor": [[-2.11, -0.32, 0.01], [-0.27, -1.99, -0.01], [-0.04, -0.04, -1.61]]}, {"site": "O5", "mean": -1.85, "tensor": [[-1.32, 0.1, 0.07], [0.17, -2.44, -0.05], [0.07, -0.07, -1.78]]}, {"site": "O6", "mean": -1.92, "tensor": [[-1.91, -0.32, 0.04], [-0.4, -2.08, 0.12], [0.11, 0.11, -1.76]]}, {"site": "O7", "mean": -1.85, "tensor": [[-1.28, 0.06, -0.16], [0.07, -2.26, 0.32], [-0.19, 0.33, -2.02]]}, {"site": "O8", "mean": -1.9, "tensor": [[-2.56, 0.1, -0.04], [0.13, -1.55, -0.03], [0, 0.03, -1.61]]}, {"site": "O9", "mean": -1.87, "tensor": [[-1.86, 0.56, 0.36], [0.58, -2.12, -0.42], [0.43, -0.53, -1.63]]}, {"site": "O10", "mean": -1.88, "tensor": [[-1.64, 0.05, -0.05], [0.06, -1.39, -0.31], [-0.1, -0.24, -2.6]]}, {"site": "O11", "mean": -1.84, "tensor": [[-1.97, -0.32, 0.08], [-0.42, -2.0, 0.28], [0.08, 0.3, -1.56]]}, {"site": "O12", "mean": -1.9, "tensor": [[-1.24, -0.1, -0.07], [-0.13, -1.45, -0.2], [-0.12, -0.19, -3.0]]}, {"site": "O13", "mean": -1.84, "tensor": [[-2.37, 0.02, -0.31], [0.02, -1.53, -0.26], [-0.29, -0.33, -1.62]]}, {"site": "O14", "mean": -1.87, "tensor": [[-2.18, 0.15, -0.63], [0.09, -1.27, 0.37], [-0.61, 0.49, -2.17]]}, {"site": "O15", "mean": -1.87, "tensor": [[-2.2, 0.41, 0.27], [0.36, -1.85, -0.54], [0.38, -0.59, -1.57]]}]}, "measured": ["Measured: refractive index 1.733 (rhodonite, at 589 nm).", "Measured: refractive index 1.72 (rhodonite, single crystal, at 589 nm, mean of the principal indices).", "Measured: size of the birefringence 0.013 (rhodonite, single crystal, at 589 nm).", "Measured: size of the birefringence 0.01 (rhodonite).", "Measured: size of the birefringence 0.014 (rhodonite, natural gem mineral)."], "structure": {"cell": {"a": 6.706, "b": 7.642, "c": 11.86, "alpha": 105.6, "beta": 92.3, "gamma": 94.4}, "sites": [["Mn", "2i", 0.0285, 0.1229, 0.1467], ["Mn", "2i", 0.1296, 0.316, 0.4455], ["Mn", "2i", 0.1851, 0.5089, 0.7292], ["Mn", "2i", 0.2004, 0.6986, 0.0278], ["Mn", "2i", 0.3464, 0.9657, 0.2925], ["Si", "2i", 0.1507, 0.076, 0.6538], ["Si", "2i", 0.2456, 0.2545, 0.9091], ["Si", "2i", 0.2989, 0.5486, 0.2662], ["Si", "2i", 0.3628, 0.7404, 0.5335], ["Si", "2i", 0.4967, 0.2237, 0.1226], ["O", "2i", 0.0426, 0.0441, 0.3187], ["O", "2i", 0.0587, 0.1544, 0.9587], ["O", "2i", 0.1063, 0.2515, 0.6107], ["O", "2i", 0.11, 0.4053, 0.2689], ["O", "2i", 0.1858, 0.4511, 0.9032], ["O", "2i", 0.1954, 0.5995, 0.5658], ["O", "2i", 0.2603, 0.6961, 0.1951], ["O", "2i", 0.2664, 0.7982, 0.8704], ["O", "2i", 0.2824, 0.9449, 0.5589], ["O", "2i", 0.2984, 0.1398, 0.7765], ["O", "2i", 0.339, 0.0696, 0.1435], ["O", "2i", 0.3897, 0.6762, 0.3932], ["O", "2i", 0.4196, 0.23, 0.3997], ["O", "2i", 0.4481, 0.2587, 0.9927], ["O", "2i", 0.484, 0.4265, 0.2161]], "relaxed_in": "r²SCAN+U (U = 1.7 eV on Mn)", "starting_structure": "a measured one from the Crystallography Open Database"}, "ground_state": {"method": "r²SCAN+U", "program": "dft", "energy_above_hull_meV_per_atom": 0, "magnetic_order": "ferrimagnetic", "kind_of_order_is_decided_in_this_method": false}, "notes_on_the_results": {"notes": ["The remaining notes are on the crystal's structure and ground state.", "The magnetic order is undecided, since the lowest states are too close to rank with confidence.", "The gap depends on the order: in r²SCAN+U and on the same k-points, another state, with opposed spins and no net moment, has a gap that is 0.08 eV wider."]}, "run_times": {"this_property": ["HSE06 single point (50 atoms, 6 k-points, spin-polarised): 78 s on 16 vCPUs (AMD EPYC).", "HSE06 DFPT permittivity and Born charges with their ground state (50 atoms, 6 k-points, spin-polarised): 21 min on 32 vCPUs (AMD EPYC).", "Together these used 12 vCPU-hours."]}}